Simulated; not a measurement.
{"formula": "K2Mn(SO4)F3", "space_group": "Pbcn", "property": "effective masses", "method": {"name": "r²SCAN+U without spin–orbit coupling or phonons, as the bare bands' conductivity masses, averaged over each edge's carriers at 300 K", "program": "The DFT code and BoltzTraP2 26.3.1"}, "notes": ["A carrier's mass is the harmonic mean over directions.", "The distance to the next band is the least at one k-point, among the states within 0.1 eV of the edge.", "The moments are held in their order, which a real crystal may have lost at 300 K. Another order, even of nearly the same energy, can halve or double a heavy mass.", "Values are capped at 50 mₑ. A heavier mass is only rough, and the interpolation's noise can make it far too light.", "These masses can depend strongly on the U, and with the same U two codes differed by a quarter in one of our tests. Real carriers in such a crystal may hop as small polarons, which are left out.", "Coordinates of k are in the reciprocal axes of the conventional cell.", "The remaining notes are on the crystal's structure and ground state.", "In our tests on oxides, the gap in r²SCAN with a U missed measured ones by 0.5 eV on average, and was about as often too wide as too narrow.", "r²SCAN+U can choose the wrong magnetic order, or give one to a crystal that really has none."], "caution": "Some of these results are doubtful; see the notes after them.", "structure": {"cell": {"a": 10.744, "b": 8.431, "c": 7.282}, "sites": [["K", "8d", 0.1905, 0.3261, 0.1924], ["Mn", "4a", 0, 0, 0], ["S", "4c", 0, 0.6898, 0.25], ["O", "8d", 0.0617, 0.2046, 0.6095], ["O", "8d", 0.0976, 0.4044, 0.8363], ["F", "4c", 0, 0.1159, 0.25], ["F", "8d", 0.1625, 0.058, 0.9734]], "relaxed_in": "r²SCAN+U (U = 1.7 eV on Mn)", "starting_structure": "a measured one from the Crystallography Open Database"}, "values": {"electron_mass_mₑ": "over 50", "electron_masses_by_direction_mₑ": {"along a": "over 50", "along c": "over 50", "along b": "over 50"}, "electron_density_of_states_mass_mₑ": 19, "effective_density_of_conduction_states_at_300_K_per_cm3": 2.1e+21, "conduction_bottom_at": "Γ", "distance_to_the_next_conduction_band_of_its_spin_eV": 0.0, "hole_mass_mₑ": 6.8, "hole_masses_by_direction_mₑ": {"along c": 2.4, "along b": 35, "along a": "over 50"}, "hole_density_of_states_mass_mₑ": 12, "effective_density_of_valence_states_at_300_K_per_cm3": 1e+21, "valence_top_at": "zone-boundary point k = (0, 0, 0.5)", "distance_to_the_next_valence_band_of_its_spin_eV": 0.0}, "ground_state": {"method": "r²SCAN+U", "program": "dft", "energy_above_hull_meV_per_atom": 0, "magnetic_order": "antiferromagnetic"}, "notes_on_the_results": {"notes": ["Electrons, whose edge lies at Γ: 66 mₑ along a, 79 along c and 85 along b, with a harmonic mean of 76. Their density-of-states mass, with all bands and valleys, is 19.3 mₑ. At the edge's own wavevector, the next band of its spin lies 0.04 eV higher. Among the states within 0.1 eV of the edge, that vertical distance falls to zero.", "Holes, whose edge lies at the zone-boundary point k = (0, 0, 0.5): 2.41 mₑ along c, 35.1 along b and over 7200 along a, with a harmonic mean of 6.76. Their density-of-states mass, with all bands and valleys, is 11.7 mₑ. Two bands of one spin meet at the edge, to within 5 meV.", "The gap of these bands, 1.98 eV, is well under HSE06's, 3.63, but HSE06 can overstate the gaps of such compounds, so either may be the nearer.", "A check of the slopes at some points suggests that the interpolation makes the electrons about 7% too light."], "on_the_method": {"known_error": "We have no test on magnets or on bands as narrow as its electrons' and holes', whose masses depend strongly on the functional and the U, and whose real carriers often hop as small polarons."}}, "run_times": {"this_property": ["r²SCAN+U single point with band energies, 6 runs (44 atoms, 72 k-points, spin-polarised): from 40 s (bands at 1 k-point) to 3.5 min (bands at 320 k-points) on 16 vCPUs (AMD EPYC), summing to 11 min.", "BoltzTraP2, band interpolation and Boltzmann transport (44 atoms, 8 bands, 282 irreducible k-points): 3 s on 4 vCPUs (Intel Xeon).", "Together these used 3.0 vCPU-hours."]}}